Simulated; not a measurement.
{"formula": "NaMnZrS3", "space_group": "Cmcm", "property": "electric field gradients and quadrupole couplings", "method": {"name": "r²SCAN", "program": "dft", "known_error": "In our tests on 74 crystals, none a known magnet or with a U, 83 quadrupole couplings lay typically 10% from the measured ones, but small ones can be far off, and in four salts with nearly degenerate d orbitals Fe's Mössbauer splittings were mostly 1.6 to 3 times too large."}, "notes": ["The gradients are for atoms at rest. Vzz is the tensor's principal value of largest size. A coupling is the size of eQVzz/h, for the isotope's tabulated quadrupole moment Q (Stone, IAEA, INDC(NDS)-0833, 2021). A site's number counts its element's sites in the structure's order.", "The gradients are those of the magnetic state, whose order, uneven filling of the orbitals or slight distortion can give a site a gradient or an asymmetry that the structure's symmetry forbids. Where it makes a site's atoms differ, the largest is given. An NQR line leaves out the hyperfine field of that order, which would split it.", "The remaining notes are on the crystal's structure and ground state.", "Without a U, r²SCAN can turn an insulating sulfide or selenide with moments into a metal, as r²SCAN did GaV₄S₈ in our tests, though most such metals had no gap in HSE06 either.", "r²SCAN can give a metal moments that are too large, or that the real one lacks, and can choose the wrong order."], "caution": "Some of these results are doubtful; see the notes after them.", "structure": {"cell": {"a": 3.768, "b": 13.127, "c": 9.939}, "sites": [["Na", "4c", 0, 0.256, 0.25], ["Mn", "4c", 0, 0.5349, 0.25], ["Zr", "4a", 0, 0, 0], ["S", "4c", 0, 0.9254, 0.25], ["S", "8f", 0, 0.368, 0.5563]], "relaxed_in": "r²SCAN", "starting_structure": "a calculated one from the Alexandria database"}, "values": {"sites": {"Na": {"Vzz_1e21_V_per_m2": 0.23, "asymmetry": 0.05, "Vzz_axis": "along c", "isotope": "23Na", "quadrupole_coupling_size_MHz": 0.574, "highest_NQR_line_MHz": 0.287}, "Mn": {"Vzz_1e21_V_per_m2": -3.95, "asymmetry": 0.26, "isotope": "55Mn", "quadrupole_coupling_size_MHz": 31.5, "highest_NQR_line_MHz": 9.32}, "Zr": {"Vzz_1e21_V_per_m2": -2.58, "asymmetry": 0.2, "isotope": "91Zr", "quadrupole_coupling_size_MHz": 11.0, "highest_NQR_line_MHz": 3.27}, "S1": {"Vzz_1e21_V_per_m2": 0.61, "asymmetry": 0.5, "isotope": "33S", "quadrupole_coupling_size_MHz": 1.02, "highest_NQR_line_MHz": 0.533}, "S2": {"Vzz_1e21_V_per_m2": 0.61, "asymmetry": 0.97, "isotope": "33S", "quadrupole_coupling_size_MHz": 1.02, "highest_NQR_line_MHz": 0.587}}}, "ground_state": {"method": "r²SCAN", "program": "dft", "energy_above_hull_meV_per_atom": 76, "magnetic_order": "ferromagnetic", "kind_of_order_is_decided_in_this_method": false}, "notes_on_the_results": {"notes": ["At Mn, Zr, S1 and S2, a coarser mesh of k-points may change the gradient by up to a quarter, or by 0.04 × 10²¹ V/m² where it is small.", "Where the asymmetry is near 1, Vzz's sign and axis say little.", "The remaining notes are on the crystal's structure and ground state.", "The magnetic order is undecided, since the lowest states are too close to rank with confidence."]}, "run_times": {"this_property": ["r²SCAN single point with electric field gradients, 2 runs (12 atoms, spin-polarised): 22 s (800 k-points) and 61 s (432 k-points) on 16 vCPUs."]}}